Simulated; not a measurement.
{"material": "amorphous Si₃N₄", "defect": "B in place of Si", "method": "These results are calculated by density functional theory, in the hybrid HSE06 unless a key names another functional. The film is modelled by 6 periodic cells, with no surface, which were chosen from 32 for a low energy, a wide gap and few dangling bonds. First learned NEP potentials quenched them from the melt at about 20 K/ps and a chosen density, with springs against gas molecules, and the learned PET-MAD-S 1.6 annealed those. r²SCAN then aged each by keeping whichever of over 100 local disturbances lowered it, and r²SCAN+rVV10 relaxed it to zero stress. Plain r²SCAN then relaxed its atoms once more. Each site is a random Si atom of a cell. The film only relaxes about the defect, and isn't melted or annealed with it, so an impurity that was there during growth may be bonded otherwise. Our plane-wave PAW DFT code relaxed each charge at fixed volume and spin, first in r²SCAN (500 eV) from distorted starts and from the neighbouring charges' structures, and then in HSE06 (450 eV) from the best of those, at Γ. Spin–orbit coupling and zero-point motion are left out. Charged cells have Kumagai and Oba's correction, and vertical levels that of Gake et al., both in our own code, with the film's dielectric constants from perturbation theory in r²SCAN, at Γ in one to three of its cells.", "known_error": "In our tests, mostly on vacancies, H and main-group guests in oxides and nitrides, a site's thermodynamic level in HSE06 moved by 0.05 eV in VASP at the same structures (root mean square), by 0.2 in a cell four times as large, and by 0.2 with 60% more starts, which moved a mean of six sites by 0.1. Most hardly moved, and a few by 1 eV or more. Those starts moved HSE06's vertical levels by 0.4 eV, and formation energies in both HSE06 and r²SCAN by 0.2, apart from two sites in Si₃N₄. Where we compared them, HSE06's gaps of such cells lay from about 1.5 eV under measured ones (SiO₂ and AlN) to about 1 over (Nb₂O₅), so whether a level near an edge is in a real film's gap isn't settled.", "check_against_measurements": "We found no measured level of an identified defect in an amorphous nitride. In HSE06, eleven vertical levels in amorphous oxides were 0.9 eV from measured absorption, photoemission and detrapping energies (root mean square), which misses our bar of 0.6, though an absorption also has the attraction that these leave out. The error in a change was 1.2 eV, against 2.1 for predicting none. HSE06's thermodynamic levels in two silicate glasses failed against redox potentials in melts: under 80% of pairs were in order, and changes were worse than predicting none. A melt compensates each charge and these cells don't, and the errors follow the defect's charge, by about 1 eV for each unit.", "definitions": "A level is the Fermi level at which two relaxed charges are equal in energy, whatever barrier lies between them. A vertical level keeps the atoms of its first charge, and has no attraction between electron and hole. Each method's edges are its own highest filled and lowest empty levels of the same cell with nothing added. They can be tail states, and they and the film's own traps can lie on the miscoordinated atoms that a fast quench leaves. U is the level at which a charge gains an electron less that at which it loses one. It is given only at sites where every carrier is on or beside the defect, and the spin on the B changes in both steps with no bond between anions made or broken, so its mean needn't be the difference of the mean levels. A carrier counts as spread if under about half of it lies in a sphere of 15 atoms' volume. So small a cell can't hold a shallow, hydrogen-like state. A state with no unpaired electron is spin-restricted. Each method has its own state of each charge, which is the lowest that it found, except that one with a spread carrier has to be 0.7 eV lower to count, and one with a carrier trapped elsewhere 0.5 eV. Charges that weren't tried can be lower, as the film itself can trap further carriers. A bond is any contact within 0.45 Å of the covalent radii's sum that no third atom bridges at over 80°. Formation energies have the Fermi level at the method's own valence edge, and exchange atoms with α-rhombohedral B and Si. They leave out what the glass itself gained, where undoing the defect shows a gain. If the B held all the change, its formal valence would be the charge plus 4. An atom's spin or share is that in its Voronoi cell.", "charges_tried": ["0", "−1"], "site": "2 of 6", "place_angstrom": [6.99, 10.07, 0.37], "bonds_of_the_Si_that_was_there_in_r2scan": "N at 1.70, N at 1.73, N at 1.73, N at 1.87 Å", "the_host_cells_atoms_by_number_of_bonds_in_r2scan": {"N": {"2": 1, "3": 60, "4": 3}, "Si": {"4": 46, "5": 2}}, "structure_before_relaxing_made_from_the_r2scan_host": {"lattice_angstrom": [[10.619, -0.158, -0.106], [-0.158, 10.69, -0.141], [-0.106, -0.141, 10.479]], "positions_angstrom": {"N1": [0.55, 4.46, 7.62], "N2": [4.6, 6.64, 1.6], "N3": [0.06, 0.04, 9.48], "N4": [8.17, 7.61, 5.54], "N5": [5.01, 1.41, 7.91], "N6": [9.99, 6.92, 7.73], "N7": [3.79, 0.19, 2.84], "N8": [1.54, 6.43, 2.78], "N9": [5.34, 2.45, 2.53], "N10": [9.63, 4.79, 9.61], "N11": [8.57, 9.39, 0.23], "N12": [2.85, 2.61, 3.83], "N13": [8.96, 4.4, 1.33], "N14": [6.06, 8.9, 1.23], "N15": [9.39, 5.34, 3.94], "N16": [0.97, 1.73, 7.36], "N17": [8.9, 1.53, 7.37], "N18": [7.3, 2.91, 9.3], "N19": [1.65, 4.62, 5.12], "N20": [2.07, 8.1, 8.61], "N21": [0.48, 9.07, 1.73], "N22": [0.34, 3.34, 2.8], "N23": [2.88, 5.61, 7.9], "N24": [4.03, 3.67, 6.18], "N25": [1.42, 6.94, 6.08], "N26": [4.28, 9.87, 5.14], "N27": [3.47, 9.45, 0.34], "N28": [5.15, 1.53, 4.97], "N29": [1.36, 10.52, 4.1], "N30": [-0.05, 8.21, 4.43], "N31": [8.09, 2.64, 3.16], "N32": [10.11, 2.69, 4.92], "N33": [9.4, 1.93, 0.3], "N34": [3.03, 3.09, 8.62], "N35": [6.72, 2.96, 6.47], "N36": [8.3, 8.12, 2.8], "N37": [1.63, 1.11, 1.49], "N38": [6.93, 7.29, 7.66], "N39": [3.98, 5.3, 3.74], "N40": [2.85, 8.22, 4.15], "N41": [4.43, 7.19, 9.51], "N42": [4.89, 9.41, 8.45], "N43": [5.58, 4.73, 8.1], "N44": [5.77, 7.71, 4.06], "N45": [2.2, 6.57, 0.4], "N46": [4.1, 1.62, 0.25], "N47": [9.72, 0.06, 5.54], "N48": [6.36, 5.55, 5.37], "N49": [7.35, 0.08, 9.34], "N50": [6.81, -0.2, 6.52], "N51": [6.74, 5.3, 2.7], "N52": [0.83, 9.57, 6.78], "N53": [9.88, 0.44, 2.74], "N54": [7.0, 0.95, 1.13], "N55": [2.98, 3.95, 1.55], "N56": [4.83, 7.48, 6.45], "N57": [7.17, 5.92, -0.07], "N58": [9.87, 6.99, 0.83], "N59": [8.34, 4.55, 7.32], "N60": [5.41, 4.22, 0.36], "N61": [8.78, 9.35, 7.65], "N62": [2.68, 0.18, 8.81], "N63": [6.59, 10.54, 3.47], "N64": [0.72, 2.88, 10.04], "Si65": [0.19, 9.79, 5.16], "Si66": [4.62, 8.1, 0.63], "Si67": [0.58, 10.62, 2.52], "Si68": [3.36, 0.32, 1.18], "Si69": [1.91, 2.86, 2.38], "Si70": [5.16, 2.37, 6.41], "Si71": [6.01, 0.01, 8.06], "Si72": [3.22, 4.07, 4.69], "Si73": [8.54, 7.73, 7.23], "Si74": [5.89, 0.03, 5.09], "Si75": [6.84, 1.52, 2.72], "Si76": [4.31, 8.19, 5.04], "Si77": [7.69, 1.59, 10.31], "Si78": [8.51, -0.06, 6.72], "Si79": [5.98, 5.63, 1.19], "Si80": [5.6, 5.83, 3.87], "Si81": [3.21, 9.35, 9.07], "Si82": [0.13, 4.29, 4.31], "Si83": [1.45, 7.29, 4.33], "Si84": [6.7, 8.83, 2.92], "Si85": [3.69, 1.57, 9.02], "Si86": [9.71, 1.98, 3.33], "Si87": [8.93, 9.93, 9.21], "Si88": [9.95, 3.58, 0.15], "Si89": [8.23, 4.39, 2.87], "Si90": [1.65, 5.39, 6.66], "Si91": [4.47, 3.08, 1.15], "Si92": [3.94, 4.32, 7.79], "Si93": [1.3, 3.11, 8.44], "Si94": [10.22, 1.64, 6.21], "Si95": [4.25, 1.71, 3.57], "Si96": [9.39, 8.5, 1.46], "Si97": [3.05, 5.73, 2.02], "Si98": [9.09, 7.19, 4.14], "Si99": [6.51, 7.19, 5.89], "Si100": [0.37, 1.46, 0.15], "Si101": [1.14, 0.17, 8.07], "Si102": [8.85, 5.76, 0.32], "Si103": [7.93, 2.86, 7.65], "Si104": [2.77, 6.66, 9.3], "Si105": [0.94, 7.31, 1.36], "Si106": [5.31, 7.75, 8.09], "Si107": [6.71, 4.64, 6.7], "Si108": [2.96, 9.94, 4.0], "Si109": [6.38, 4.36, 9.57], "Si110": [0.9, 7.96, 7.35], "Si111": [9.78, 5.19, 8.0], "B112": [6.99, 10.07, 0.37]}}, "gap_in_hse06_ev": 4.48, "gap_in_r2scan_ev": 3.59, "levels": [{"charges": "0/−1", "above_valence_edge_in_hse06_ev": 0.74, "below_conduction_edge_in_hse06_ev": 3.74, "above_valence_edge_in_r2scan_ev": 0.26, "notes_on_hse06": ["Here a carrier lies mainly on the film's atoms beyond the defect's first neighbours at charge 0, in a trap that the film has anyway or that the defect made."]}], "states_in_hse06": [{"charge": "0", "unpaired_electrons": 1, "carriers": "some trapped elsewhere in the film", "lowest_of_the_charges_tried_at_fermi_levels": "below 0.74 eV", "formation_energy_in_r2scan_ev": 1.41, "bonds_of_the_added_B": "N at 1.48, N at 1.50, N at 1.50 Å", "atoms_with_most_spin": [{"atom": "N53", "spin": 0.72, "from_the_added_atom_angstrom": 3.5, "bonds": "Si at 1.71, Si at 1.72 Å"}], "unpaired_electrons_tried_in_either_method": [1], "starts": {"HSE06": 3, "r²SCAN": 8}, "largest_force_ev_per_angstrom": 0.017, "relaxed_positions_of_atoms_that_moved_over_0.15_angstrom": {"N11": [8.41, 9.46, 0.26], "N33": [9.4, 1.86, 0.45], "N49": [7.49, 0.26, 9.1], "N54": [7.01, 0.72, 1.08], "Si87": [8.78, 9.97, 9.2], "B112": [7.07, 9.97, 0.74]}}, {"charge": "−1", "unpaired_electrons": 0, "lowest_of_the_charges_tried_at_fermi_levels": "above 0.74 eV", "formation_energy_in_r2scan_ev": 1.67, "correction_included_in_hse06_ev": 0.29, "bonds_of_the_added_B": "N at 1.47, N at 1.50, N at 1.50 Å", "unpaired_electrons_tried_in_either_method": [0], "starts": {"HSE06": 1, "r²SCAN": 6}, "largest_force_ev_per_angstrom": 0.023, "relaxed_positions_of_atoms_that_moved_over_0.15_angstrom": {"N11": [8.4, 9.45, 0.27], "N49": [7.47, 0.26, 9.09], "N54": [7.01, 0.72, 1.07], "Si87": [8.77, 9.97, 9.22], "B112": [7.08, 9.97, 0.74]}}]}